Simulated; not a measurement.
{"series": "Substitutes for P, and its vacancy, at the perfect 60° dislocation (P core) in GaP", "what_changes": "the defect", "about": "These values are gathered from the members' own records, and the series may have further members that aren't given here. A pair of members is compared in the methods that have both. The methods disagree on it if two put it in opposite orders, each by more than any stated margin, and it's otherwise too close to tell if one is within that margin. Signs are counted likewise. A percentage is null where the mean size is within the margin. Agreement between methods doesn't show that they're right.", "quantities": [{"quantity": "the binding energy at the best place found, with the Fermi level at mid-gap unless a note says otherwise, in eV (positive for attraction)", "methods_and_checks": ["Plane-wave PAW DFT, on periodic arrays of dislocations 1 to 4 nm apart. r²SCAN relaxed the structures, and the other methods are single points. This kind of calculation missed its small check against measurements. In Si, r²SCAN binds neutral O 44% and neutral B 90% more strongly than measured, and neutral Au 53% more weakly, though measurements average over sites. A weaker check of sites, mostly against images of nitride alloys, passed with 9 of 10: in eight cases in GaN, AlN and diamond (four from one experiment) r²SCAN puts the solute on the observed side of the core, as its size alone would, and in GaN it picks the dislocation that gathers more Al, but not the one that gathers more Mg. Binding energies in other hosts, and the charge levels, are unchecked."], "members": [{"member": "vacancy", "note": "Its charge is +1 at the core and +1 in the perfect crystal. Its record lists doubts.", "r²SCAN": 2.69, "HSE06": 2.72, "dielectric-dependent r²SCAN hybrid": 2.76}, {"member": "C", "note": "Its charge is +1 at the core and −1 in the perfect crystal. Its record lists doubts.", "r²SCAN": 0.33, "HSE06": 0.56, "dielectric-dependent r²SCAN hybrid": 0.43}, {"member": "N", "r²SCAN": 1.06, "HSE06": 1.08, "dielectric-dependent r²SCAN hybrid": 1.11}, {"member": "O", "note": "Its charge is +1 at the core and +1 in the perfect crystal. Its record lists doubts.", "r²SCAN": 1.57, "HSE06": 1.59, "dielectric-dependent r²SCAN hybrid": 1.64}, {"member": "Si", "note": "Its charge is +1 at the core and −1 in the perfect crystal. Its record lists doubts.", "r²SCAN": 0.8, "HSE06": 1.07, "dielectric-dependent r²SCAN hybrid": 0.92}, {"member": "S", "note": "Its charge is +1 at the core and +1 in the perfect crystal. Its record lists doubts.", "r²SCAN": 0.59, "HSE06": 0.59, "dielectric-dependent r²SCAN hybrid": 0.63}, {"member": "Ga", "note": "Its charge is 0 at the core and −1 in the perfect crystal.", "r²SCAN": 2.22, "HSE06": 2.46, "dielectric-dependent r²SCAN hybrid": 2.35}, {"member": "Ge", "note": "Its charge is +1 at the core and −1 in the perfect crystal. Its record lists doubts.", "r²SCAN": 0.66, "HSE06": 0.93, "dielectric-dependent r²SCAN hybrid": 0.78}, {"member": "As", "r²SCAN": 0.19, "HSE06": 0.19, "dielectric-dependent r²SCAN hybrid": 0.19}, {"member": "Se", "note": "Its charge is +1 at the core and +1 in the perfect crystal. Its record lists doubts.", "r²SCAN": 0.53, "HSE06": 0.53, "dielectric-dependent r²SCAN hybrid": 0.56}, {"member": "In", "note": "Its charge is +1 at the core and −1 in the perfect crystal. The guest has left its site and is bonded to P, as when it changes places with a neighbour, both at the core and in the perfect crystal. Its record lists doubts.", "r²SCAN": 2.2, "HSE06": 2.53, "dielectric-dependent r²SCAN hybrid": 2.38}, {"member": "Sb", "r²SCAN": 0.62, "HSE06": 0.61, "dielectric-dependent r²SCAN hybrid": 0.63}, {"member": "Te", "note": "Its charge is +1 at the core and +1 in the perfect crystal. Its record lists doubts.", "r²SCAN": 0.59, "HSE06": 0.58, "dielectric-dependent r²SCAN hybrid": 0.6}, {"member": "Bi", "r²SCAN": 0.79, "HSE06": 0.78, "dielectric-dependent r²SCAN hybrid": 0.8}], "agreement": {"margin": 0.03, "all methods": {"on_each_member's_sign": {"agree": 14, "disagree": 0}, "on_each_pair's_order": {"agree": 81, "disagree": 1, "too_close_to_tell": 9}}, "HSE06 against r²SCAN": {"on_each_member's_sign": {"agree": 14, "disagree": 0}, "on_each_pair's_order": {"agree": 81, "disagree": 1, "too_close_to_tell": 9}, "mean_difference": 0.0986, "mean_absolute_difference_as_percent_of_the_mean_size": 9.7, "mean_absolute_difference_in_changes_between_members_as_percent_of_their_mean_size": 16.5}, "dielectric-dependent r²SCAN hybrid against r²SCAN": {"on_each_member's_sign": {"agree": 14, "disagree": 0}, "on_each_pair's_order": {"agree": 85, "disagree": 0, "too_close_to_tell": 6}, "mean_difference": 0.0671, "mean_absolute_difference_as_percent_of_the_mean_size": 6.3, "mean_absolute_difference_in_changes_between_members_as_percent_of_their_mean_size": 7.5}}}]}